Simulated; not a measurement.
{"material": "amorphous SiO₂/largely crystalline HfO₂ with an oxide layer of 75% Sc and 25% C", "family": "dipole layers between amorphous silica and largely crystalline hafnia", "design": {"dopant": "Sc", "codopant": "C", "share": 25}, "added_cations_1e14_per_cm2": {"C": 1.81, "Sc": 5.44}, "method": "Learned potentials made this structure. NEP89 quenched the two films, and PET-MAD relaxed them, and then, with every mass set to 25 u, melted the middle of the stack at 5000 K, held it at 3200 K for 4.5 ps, cooled it to 1400 K in 9 ps and then to 100 K, and relaxed it. r²SCAN at 500 eV (PAW, Γ point, dipole correction) then relaxed it for up to 12 steps, towards 0.12 eV/Å. Atoms tagged 0 stayed where the potentials put them, and those tagged 2 moved as one body. The undoped stacks' and crystalline oxides' values were calculated beforehand in the DFT code, with the same PAW files. A threshold shift is the vacuum step of a blank, which is the same stack with a layer of HfO₂, less this stack's. In trials with C alone, no chain of bonds joined the silica to the hafnia in 12 of 16 cells. The shift of such a cell is that of two separate faces with the oxide between them, and not of a bonded gate stack. About half of the carbon was free CO₂.", "check_against_measurements": "This method missed its check: for six elements, differences between mean shifts were 0.32 V off, where 0.25 was allowed and predicting no change gives 0.44. That supports a large change's direction, and not its size. The other quantities are unchecked. No measured shift was compared for C. Measured with Sc alone, in other stacks: −0.05 V for a whole film of its oxide, with fixed charge taken out (Adachi et al., ECS Transactions 11(4), 157, 2007).", "limits": "There is no silicon channel, gate metal or fixed charge, and the layer was put at the interface by hand. The potentials have no explicit long-range electrostatics. PET-MAD's energies favour large dipoles more than r²SCAN's do, so it probably exaggerates differences between layers. The slab's free faces can set its gap. The melt's height is fixed by an assumed volume for each oxide, which the added thickness mostly repeats.", "note": "This is one small glass. Its step scatters from glass to glass by 0.6 to 1.2 V, depending on the layer, so only the mean of many is a prediction. A state's shares are as the DFT code divides it among the atoms, and another division would give other shares.", "zero_of_the_shifts": "The blank only adds HfO₂ to HfO₂, which should shift nothing, yet its vacuum step lies 0.26 ± 0.05 V from that of the stack with no layer, for an unknown cause. So the zero of these shifts is unsure by about that much, and those from the blank were mostly more negative than the measured ones. This layer's mean shift is negative from the blank and positive from the stack with no layer, so the calculation doesn't show which way it moves a threshold.", "threshold_shift_of_all_cells_V": {"mean": -0.112, "standard_error": 0.085, "cells": 128, "mean_from_the_stack_with_no_layer": 0.152}, "r2SCAN": {"vacuum_step_hafnia_less_silica_eV": -2.618, "slab_gap_eV": 3.875, "highest_filled_state_shares": {"O": 0.95, "Si": 0.03, "Hf": 0.0, "C": 0.0, "Sc": 0.02}, "lowest_empty_state_shares": {"O": 0.4, "Si": 0.0, "Hf": 0.59, "C": 0.0, "Sc": 0.01}, "threshold_shift_V": 0.674, "largest_force_left_eV_per_angstrom": 0.155, "dopants": {"C": {"effective_coordination_number": 2.98, "oxygen_bond_angstrom": 1.274, "share_of_its_oxygens_on_Si": 0.17, "share_of_its_oxygens_on_Hf": 0.5}, "Sc": {"effective_coordination_number": 4.72, "oxygen_bond_angstrom": 2.053, "share_of_its_oxygens_on_Si": 0.54, "share_of_its_oxygens_on_Hf": 0.42}}, "Si_O_Si_bridges": 43, "oxygens_on_one_Si": 11, "O_O_bonds": 0}, "structure_from_the_learned_potentials": {"cell_angstrom": [10.5, 10.5, 29.0], "elements": "O O O O O Si Si O Si Si Si Si O O O O O O Si O O O Si O Si Si O Si Si O O O O O O Si O O O O Si O O O O Si Si Si O O O Si Si Si O O O O O O O Si O O O Si O O Si Si O O Hf Hf O Hf Hf O Hf O O O O O Hf O O O O Hf O O Hf Hf Hf Hf Hf O Hf O O Hf Hf O O O O O O O O Hf O O Hf O Hf O O O O O Hf O O Hf O O O O O Hf O O O O Hf O Hf O O O Hf O O C O O Sc Sc O C O Sc O O O O Sc O Sc Sc O O O", "tags": "111000101010110100111100010011000101110011101011010100111101110001110000212121122211121111122121111122212111222222222221211111122122211121121222111111111111111111111", "positions_angstrom": [[6.872, 0.711, 9.535], [1.096, 7.986, 9.489], [2.176, 7.799, 13.776], [3.056, 2.138, 5.332], [9.836, 2.84, 7.625], [6.588, 8.017, 8.582], [2.052, 6.416, 12.94], [6.633, 6.939, 7.378], [2.671, 8.238, 9.314], [5.746, 5.693, 6.89], [7.521, 3.951, 12.33], [9.728, 3.36, 6.071], [8.902, 0.003, 10.634], [7.918, 2.413, 11.894], [7.892, 8.933, 8.427], [3.63, 10.134, 12.732], [4.562, 0.267, 6.5], [6.863, 2.815, 7.565], [7.973, 6.572, 10.929], [2.251, 1.494, 12.062], [0.772, 3.5, 11.556], [6.782, 7.19, 9.967], [1.737, 2.535, 6.166], [1.404, 1.349, 7.242], [3.181, 6.99, 6.745], [0.489, 6.552, 9.975], [0.522, 5.616, 8.574], [4.098, 9.515, 7.366], [8.702, 0.923, 11.999], [5.664, 8.777, 12.048], [2.936, 9.624, 8.518], [5.341, 8.984, 8.256], [10.031, 4.957, 6.196], [10.267, 1.268, 12.3], [1.696, 6.51, 6.344], [0.867, 1.921, 11.271], [3.39, 8.27, 10.763], [3.566, 5.682, 12.888], [3.284, 7.019, 8.38], [5.412, 4.876, 8.251], [4.343, 9.388, 11.438], [0.669, 1.578, 9.718], [5.988, 4.261, 12.822], [1.871, 3.975, 6.935], [5.281, 1.488, 12.088], [6.883, 3.196, 5.97], [8.014, 5.034, 15.064], [3.787, 1.379, 12.846], [3.531, 8.483, 6.244], [3.619, 3.162, 12.912], [0.426, 2.668, 5.21], [4.509, 4.448, 13.421], [5.512, 3.273, 8.365], [0.095, 1.511, 8.198], [9.422, 6.717, 10.225], [7.752, 4.954, 11.091], [1.339, 6.32, 11.421], [1.172, 5.342, 13.893], [6.562, 4.777, 5.841], [4.541, 0.04, 10.294], [8.039, 7.307, 12.343], [8.263, 10.374, 9.145], [9.449, 0.382, 8.1], [4.343, 6.039, 6.165], [8.344, 2.953, 5.363], [5.615, 1.24, 10.478], [5.38, 2.732, 9.872], [4.486, 4.272, 15.034], [0.892, 5.282, 7.036], [4.426, 1.811, 6.123], [4.299, 2.592, 7.546], [5.72, 2.302, 5.275], [7.31, 1.752, 23.36], [2.096, 0.141, 18.231], [2.058, 0.609, 23.779], [0.202, 8.054, 19.65], [3.81, 1.759, 23.359], [7.284, 6.588, 18.176], [9.028, 5.526, 18.395], [2.055, 5.862, 23.787], [0.307, 3.012, 21.78], [9.058, 8.302, 23.728], [5.608, 3.987, 20.113], [0.357, 9.416, 18.112], [3.649, 8.099, 19.73], [5.562, 0.608, 23.782], [3.856, 1.283, 17.642], [4.946, 8.506, 15.381], [1.883, 6.943, 19.767], [9.224, 0.354, 18.363], [0.394, 1.469, 17.992], [0.305, 5.537, 21.972], [3.805, 7.012, 23.357], [5.512, 0.093, 18.458], [9.058, 9.67, 22.25], [7.261, 2.708, 19.719], [0.444, 2.872, 19.557], [5.745, 2.847, 17.109], [3.706, 2.728, 16.026], [8.945, 9.444, 19.927], [9.055, 5.86, 23.79], [0.307, 1.755, 23.36], [5.559, 9.673, 22.254], [5.429, 1.457, 19.918], [5.557, 5.864, 23.786], [0.447, 4.378, 18.108], [5.576, 9.138, 20.116], [1.991, 9.467, 20.069], [7.31, 0.287, 21.962], [5.557, 3.05, 23.734], [9.058, 3.047, 23.742], [2.057, 9.676, 22.25], [2.054, 8.303, 23.723], [0.307, 8.263, 21.77], [7.308, 7.009, 23.359], [0.307, 0.29, 21.964], [9.057, 4.419, 22.267], [7.317, 3.01, 21.781], [5.554, 8.305, 23.729], [4.174, 6.542, 18.672], [3.808, 8.264, 21.771], [3.821, 9.4, 18.268], [3.894, 2.834, 19.61], [2.177, 4.2, 20.125], [7.17, 3.688, 15.673], [7.384, 8.04, 19.602], [6.858, 9.106, 17.937], [7.312, 8.259, 21.772], [3.806, 5.536, 21.974], [7.615, 8.991, 15.35], [3.811, 0.29, 21.966], [5.558, 4.424, 22.264], [2.059, 3.05, 23.734], [9.048, 6.869, 20.028], [7.331, 1.126, 18.328], [10.303, 7.03, 17.897], [0.306, 7.011, 23.356], [9.281, 5.182, 16.082], [2.468, 5.504, 18.43], [9.056, 0.604, 23.78], [8.978, 4.208, 20.014], [7.309, 5.536, 21.973], [2.055, 4.423, 22.263], [3.809, 3.012, 21.777], [2.188, 1.664, 19.703], [6.805, 3.454, 16.877], [7.997, 0.005, 13.078], [7.584, 3.801, 17.87], [0.886, 8.118, 16.425], [3.346, 9.283, 14.65], [3.393, 3.812, 17.842], [8.809, 9.364, 15.674], [8.438, 4.416, 13.628], [6.351, 7.675, 16.416], [3.79, 1.25, 14.536], [9.783, 8.618, 15.329], [1.922, 6.273, 16.62], [9.202, 1.744, 19.864], [1.638, 3.471, 13.27], [8.97, 10.441, 16.327], [0.783, 4.813, 15.916], [7.151, 8.738, 13.261], [1.808, 3.156, 15.41], [2.12, 9.672, 16.257], [7.042, 6.283, 15.153]]}, "structure_after_r2SCAN": {"cell_angstrom": [10.5, 10.5, 29.0], "elements": "O O O O O Si Si O Si Si Si Si O O O O O O Si O O O Si O Si Si O Si Si O O O O O O Si O O O O Si O O O O Si Si Si O O O Si Si Si O O O O O O O Si O O O Si O O Si Si O O Hf Hf O Hf Hf O Hf O O O O O Hf O O O O Hf O O Hf Hf Hf Hf Hf O Hf O O Hf Hf O O O O O O O O Hf O O Hf O Hf O O O O O Hf O O Hf O O O O O Hf O O O O Hf O Hf O O O Hf O O C O O Sc Sc O C O Sc O O O O Sc O Sc Sc O O O", "tags": "111000101010110100111100010011000101110011101011010100111101110001110000212121122211121111122121111122212111222222222221211111122122211121121222111111111111111111111", "positions_angstrom": [[6.915, 0.72, 9.459], [1.048, 8.036, 9.408], [2.364, 7.773, 13.66], [3.056, 2.138, 5.332], [9.836, 2.84, 7.625], [6.588, 8.017, 8.582], [2.115, 6.455, 12.764], [6.633, 6.939, 7.378], [2.628, 8.233, 9.256], [5.746, 5.693, 6.89], [7.661, 3.869, 12.018], [9.728, 3.36, 6.071], [8.876, -0.152, 10.622], [7.984, 2.298, 11.694], [7.892, 8.933, 8.427], [3.58, 10.14, 12.444], [4.562, 0.267, 6.5], [6.863, 2.815, 7.565], [7.953, 6.508, 10.849], [2.314, 1.65, 11.98], [0.625, 3.443, 11.524], [6.765, 7.132, 9.915], [1.737, 2.535, 6.166], [1.404, 1.349, 7.242], [3.181, 6.99, 6.745], [0.463, 6.6, 9.901], [0.522, 5.616, 8.574], [4.098, 9.515, 7.366], [8.718, 0.794, 11.959], [5.755, 8.965, 11.648], [2.936, 9.624, 8.518], [5.341, 8.984, 8.256], [10.031, 4.957, 6.196], [10.291, 1.096, 12.269], [1.696, 6.51, 6.344], [0.818, 1.866, 11.278], [3.385, 8.272, 10.681], [3.53, 5.485, 12.667], [3.284, 7.019, 8.38], [5.412, 4.876, 8.251], [4.354, 9.471, 11.15], [0.662, 1.534, 9.717], [6.141, 4.282, 12.529], [1.871, 3.975, 6.935], [5.412, 1.357, 11.997], [6.883, 3.196, 5.97], [8.137, 4.867, 14.694], [3.878, 1.331, 12.677], [3.531, 8.483, 6.244], [3.902, 3.06, 12.858], [0.426, 2.668, 5.21], [4.717, 4.434, 13.222], [5.512, 3.273, 8.365], [0.095, 1.511, 8.198], [9.434, 6.824, 10.266], [7.878, 4.856, 10.771], [1.423, 6.327, 11.265], [1.174, 5.442, 13.67], [6.562, 4.777, 5.841], [4.461, 0.202, 10.08], [7.824, 7.112, 12.319], [8.282, 10.349, 9.122], [9.449, 0.382, 8.1], [4.343, 6.039, 6.165], [8.344, 2.953, 5.363], [5.674, 1.245, 10.375], [5.441, 2.774, 9.885], [4.721, 4.346, 14.83], [0.892, 5.282, 7.036], [4.426, 1.811, 6.123], [4.299, 2.592, 7.546], [5.72, 2.302, 5.275], [7.494, 1.586, 22.856], [2.275, 0.021, 17.774], [2.241, 0.443, 23.276], [0.39, 7.919, 19.112], [3.993, 1.593, 22.856], [7.452, 6.447, 17.744], [9.206, 5.404, 17.924], [2.238, 5.697, 23.284], [0.49, 2.846, 21.277], [9.241, 8.136, 23.225], [5.783, 3.836, 19.62], [0.552, 9.3, 17.602], [3.859, 7.991, 19.223], [5.746, 0.443, 23.279], [4.024, 1.201, 17.258], [5.404, 8.51, 14.721], [2.088, 6.836, 19.264], [9.43, 0.216, 17.841], [0.595, 1.359, 17.488], [0.488, 5.372, 21.469], [3.988, 6.847, 22.854], [5.715, -0.02, 17.98], [9.241, 9.504, 21.747], [7.447, 2.555, 19.227], [0.618, 2.735, 19.072], [5.934, 2.657, 16.664], [3.886, 2.703, 15.623], [9.141, 9.308, 19.417], [9.238, 5.695, 23.286], [0.49, 1.589, 22.857], [5.742, 9.508, 21.751], [5.639, 1.304, 19.462], [5.74, 5.699, 23.283], [0.627, 4.264, 17.662], [5.767, 9.02, 19.635], [2.195, 9.336, 19.566], [7.493, 0.121, 21.458], [5.74, 2.885, 23.231], [9.242, 2.881, 23.239], [2.24, 9.51, 21.747], [2.238, 8.138, 23.219], [0.49, 8.098, 21.266], [7.491, 6.844, 22.856], [0.49, 0.125, 21.461], [9.24, 4.254, 21.764], [7.5, 2.844, 21.278], [5.737, 8.139, 23.225], [4.404, 6.438, 18.18], [3.992, 8.099, 21.267], [4.047, 9.273, 17.754], [4.074, 2.653, 19.132], [2.361, 4.062, 19.643], [7.388, 3.425, 15.214], [7.582, 7.913, 19.125], [7.021, 8.961, 17.473], [7.496, 8.093, 21.269], [3.99, 5.371, 21.47], [8.044, 8.498, 15.023], [3.994, 0.125, 21.463], [5.741, 4.259, 21.761], [2.243, 2.884, 23.231], [9.261, 6.739, 19.538], [7.529, 0.986, 17.836], [10.48, 6.911, 17.358], [0.489, 6.846, 22.853], [9.381, 5.062, 15.718], [2.701, 5.392, 17.982], [9.24, 0.438, 23.277], [9.158, 4.06, 19.536], [7.493, 5.371, 21.47], [2.238, 4.257, 21.76], [3.993, 2.846, 21.274], [2.342, 1.53, 19.265], [6.998, 3.256, 16.418], [7.969, -0.05, 13.068], [7.753, 3.659, 17.404], [1.191, 7.974, 15.832], [3.651, 9.313, 14.334], [3.596, 3.687, 17.41], [9.126, 9.161, 15.204], [8.626, 4.349, 13.258], [6.55, 7.485, 16.031], [3.976, 1.057, 14.341], [10.197, 8.67, 14.735], [2.153, 6.122, 16.201], [9.393, 1.594, 19.358], [1.955, 3.699, 12.871], [9.111, 10.258, 15.853], [0.889, 4.7, 15.566], [7.003, 8.703, 13.115], [2.028, 3.171, 14.949], [2.383, 9.56, 15.86], [7.04, 5.983, 14.882]]}, "run_times": ["melt and quench of 2 cells with the learned potential PET-MAD, 64 runs (165 atoms): 2,082 to 5,912 s each on 4 vCPUs (AMD EPYC, Intel Xeon).", "r²SCAN relaxation, 128 runs (165 atoms): 123 to 1,053 s each on 16 vCPUs (AMD EPYC, Intel Xeon).", "HSE06 single point, 4 runs (165 atoms): 531 to 640 s each on 16 vCPUs (AMD EPYC, Intel Xeon)."]}